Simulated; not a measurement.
{"formula": "SnO(SeO3)", "space_group": "Ima2", "property": "orbital make-up of the electronic states", "method": {"name": "r²SCAN, with Löwdin's projections of the states", "program": "our DFT code", "known_error": "In our tests on 61 crystals, our DFT code and VASP agreed within 0.05 eV on a centre and 1 point on a share nine times in ten, but another choice of orbitals often changes a share by 10 to 60% of itself, and typically moves a centre by 0.1 eV, or by 0.3 for an early metal's d and 0.7 for a metal's p."}, "notes": ["Our DFT code projects the states on free atoms' orbitals, made orthogonal by Löwdin's method, and our own script averages over energy, so counts and shares are approximate.", "A shell's centre is the mean energy of the middle 80% of its filled states, over all its element's atoms, and its marks are the means around their 10% and 90% points. Its count includes its share of the bonds, so a formally empty shell has one too.", "What a shell has below the lowest energy that is counted, as in the 2s bands of N, O and F, is left out, so its count can be short.", "Energies are from the valence-band top, and states are counted down to −12 eV, or −17 for Sn 5s. A shell may have gaps between its marks, so its centre is a mean and needn't be a level. Weight in a distant band can pull a mark far out, and the centre too.", "The shares of the highest filled and the lowest empty state are means over any states that are degenerate with them. Those within 0.3 eV can differ, since a flatter band nearby can outweigh that state.", "The rest of the states lies in shells that aren't named, such as most elements' outer s, or in no orbital, as between the atoms.", "These states are calculated without spin–orbit coupling, which would split Se 4p and Sn 5p.", "The remaining notes are on the crystal's structure and ground state.", "The gap in r²SCAN is typically 20 to 30% too narrow, by our tests."], "structure": {"cell": {"a": 6.572, "b": 13.379, "c": 3.964}, "sites": [["Sn", "4b", 0.25, 0.1523, 0], ["Se", "4b", 0.25, 0.6145, 0.3028], ["O", "4b", 0.25, 0.0117, 0.7838], ["O", "4b", 0.25, 0.1911, 0.5015], ["O", "8c", 0.0583, 0.6394, 0.5833]], "relaxed_in": "r²SCAN", "starting_structure": "a calculated one from the Open Quantum Materials Database"}, "values": {"filled_shells": {"Sn 5s": {"electrons_per_atom": 0.6, "centre_eV": -6.92, "lower_mark_eV": -10.0, "upper_mark_eV": -3.4}, "Sn 5p": {"electrons_per_atom": 0.9, "centre_eV": -4.41, "lower_mark_eV": -7.8, "upper_mark_eV": -1.9}, "Se 4p": {"electrons_per_atom": 2.1, "centre_eV": -4.85, "lower_mark_eV": -6.9, "upper_mark_eV": -1.2}, "O 2p": {"electrons_per_atom": 4.9, "centre_eV": -2.68, "lower_mark_eV": -6.6, "upper_mark_eV": -0.8}}, "shares_within_0.3_eV_of_the_valence_band_top_percent": {"O 2p": 75, "Se 4p": 11, "Sn 5p": 1, "the rest": 13}, "shares_within_0.3_eV_of_the_conduction_band_bottom_percent": {"Sn 5s": 47, "Se 4p": 17, "O 2p": 14, "Sn 5p": 2, "the rest": 21}, "shares_of_the_highest_filled_state_percent": {"O 2p": 76, "Se 4p": 11, "Sn 5p": 1, "the rest": 12}, "shares_of_the_lowest_empty_state_percent": {"Sn 5s": 49, "Se 4p": 17, "O 2p": 12, "Sn 5p": 1, "the rest": 21}}, "ground_state": {"method": "r²SCAN", "program": "our DFT code", "energy_above_hull_meV_per_atom": 72, "magnetic_order": "none"}, "run_times": {"this_property": ["Our DFT code, r²SCAN single point with density of states (12 atoms, 7×7×7 k-mesh, 15×15×15 k-mesh for the density of states): 52 s on 16 vCPUs (AMD EPYC)."]}}